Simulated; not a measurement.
{"formula": "K2PbPuS4", "space_group": "P2/m", "property": "altermagnetism and spin splitting", "method": {"name": "r²SCAN+rVV10", "program": "dft", "known_error": "Its classing of a given order agreed with a second analysis for all 137 antiferromagnets in our tests, so it is as sure as the calculated order and structure."}, "notes": ["The values leave out spin–orbit coupling.", "The remaining notes are on the crystal's structure and ground state.", "A partly filled 5f shell has several states in r²SCAN, and a calculation can end in one that is up to 0.1 eV per atom above the lowest, with another gap and another ranking of the magnetic orders.", "The moments on plutonium are the spins alone, without the orbital moment, which opposes the spin and is usually as large or larger. The real moments on plutonium, and their order, may be quite different, or they may vanish. With five 5f electrons plutonium's real moment is about 1 μB at most, and with six it is zero, so a larger spin here doesn't mean a larger real moment.", "r²SCAN puts the filled 5f levels of plutonium too high and the empty ones too low, so the real gap may be much wider than r²SCAN's.", "r²SCAN+rVV10 can choose the wrong magnetic order, or give one to a crystal that really has none."], "structure": {"cell": {"a": 7.267, "b": 4.152, "c": 7.562, "beta": 108.1}, "sites": [["K", "1a", 0, 0, 0], ["K", "1e", 0.5, 0.5, 0], ["Pb", "1f", 0, 0.5, 0.5], ["Pu", "1g", 0.5, 0, 0.5], ["S", "2m", 0.2648, 0, 0.7099], ["S", "2n", 0.2849, 0.5, 0.2964]], "relaxed_in": "r²SCAN+rVV10", "starting_structure": "a calculated one from the Alexandria database"}, "values": {"is_altermagnet": false, "largest_spin_moment_within_a_sphere_μB": 4.09}, "ground_state": {"method": "r²SCAN+rVV10", "program": "dft", "energy_above_hull_meV_per_atom": 0, "magnetic_order": "antiferromagnetic"}, "notes_on_the_results": {"notes": ["In the calculated order, spins are parallel out to 4.15 Å, and opposed in all of the Pu–Pu pairs at 7.27 Å and in none at 7.56 Å. The real crystal's pattern can be another.", "It isn't an altermagnet, since a translation takes one spin's atoms to the other's, which makes the two spins' bands the same at every k-point. None of the orders that were searched is one."]}}